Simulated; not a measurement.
{"formula": "BaCdBiF", "space_group": "P4/nmm", "property": "refractive index and optical absorption", "method": {"name": "r²SCAN+rVV10 by independent particles, moved to HSE06's gap, without excitons, local fields, phonons or spin–orbit coupling", "program": "dft", "known_error": "In our test on PbTe, whose gap spin–orbit coupling nearly closes, this method falsely made it a solar cell of 28% efficiency."}, "notes": ["If p, d or f levels of Bi form a band edge, spin–orbit coupling mixes them, which can brighten a weak or forbidden transition, though not one that parity forbids, and can shrink the spread between polarisations.", "The onsets share the error of HSE06's gap. In our tests on 56 compounds of Tl, Pb or Bi, HSE06 without spin–orbit coupling missed the measured gap by 0.5 eV on average, and was usually too wide.", "The remaining notes are on the crystal's structure and ground state.", "Without spin–orbit coupling, the gap in r²SCAN+rVV10 of a compound of Pb, Bi or Po can be far wider than the real one, as it is in PbTe and Bi₂Te₃.", "With spin–orbit coupling a gap in r²SCAN+rVV10 is usually too narrow, so it needn't be nearer the real one than the gap without."], "caution": "Some of these results are doubtful; see the notes after them.", "structure": {"origin_choice": 2, "cell": {"a": 4.661, "c": 9.686}, "sites": [["Ba", "2c", 0.25, 0.25, 0.3634], ["Cd", "2a", 0.75, 0.25, 0], ["Bi", "2c", 0.25, 0.25, 0.806], ["F", "2b", 0.75, 0.25, 0.5]], "relaxed_in": "r²SCAN+rVV10", "starting_structure": "a calculated one, made by putting other elements into a structure from the Materials Project or the Crystallography Open Database and relaxing it with the learned potential PET-OMat"}, "values": {"refractive_index_at_long_wavelengths": 3.14, "electronic_permittivity": 9.87, "refractive_index_at_589_nm": 3.92, "refractive_index_at_589_nm_by_polarisation": {"across c": 4.13, "along c": 3.45}, "birefringence_at_long_wavelengths": 0.273, "birefringence_at_589_nm": 0.684, "abbe_number": null, "onset_of_direct_absorption_at_1_per_μm_eV": 1.52, "onset_above_band_gap_eV": 0.77, "onset_of_direct_absorption_at_10_per_μm_eV": 2.31, "direct_absorption_at_589_nm_per_μm": 4.2, "efficiency_of_an_ideal_solar_cell_0.5_μm_thick_by_direct_absorption_percent": 11.8}, "ground_state": {"method": "r²SCAN+rVV10", "program": "dft", "energy_above_hull_meV_per_atom": 0, "magnetic_order": "none"}, "notes_on_the_results": {"notes": ["Spin–orbit coupling takes much of HSE06's gap, so this spectrum, which lacks it, may be far from the real one.", "Every transition is moved up by 0.28 eV, which makes the least direct gap 0.75 eV, as in HSE06. That is also its band gap.", "The transition across r²SCAN+rVV10's least direct gap, at Γ, is forbidden or nearly so: its Kane energy 2|p|²/m is under 0.01 eV. The first transition at that point whose mean Kane energy is 1 eV or more lies 0.76 eV higher.", "Direct absorption that is under 1 per μm, but can still matter in a thick piece, begins at the least direct gap of 0.75 eV.", "Some polarisation reaches 1 per μm at 1.51 eV, and at 2.22 eV all of them do, a spread of 0.71 eV. By axis, it is first reached at 1.51 eV across c and 2.22 eV along c.", "Up to 8 eV, the mean ε₂, smoothed by 0.1 eV, has peaks of 15 at 2.9 eV and 20 at 3.6 eV.", "Light of 589 nm lies above the direct gap, so the index there is the real part of a complex one, which we haven't tested and which can change fast with the wavelength. The mean index rises by 0.9958 from 656 to 486 nm, for an Abbe number of 2.9, which doesn't count, since the crystal absorbs at or near those wavelengths.", "Sunlight (AM1.5G) offers 57.9 mA/cm² above the band gap of 0.75 eV, of which a film 500 nm thick on a mirror, with no reflection at its front, absorbs 28.6. With only the radiative loss of a perfect absorber with that gap, a film's efficiency would be 11.8%.", "Spin–orbit coupling, which is left out, narrows the least direct gap by 0.64 eV, and may move the onsets by as much. The absorption at 589 nm could then be much stronger. A solar cell's efficiency could be far from this one.", "Spin–orbit coupling may invert these bands, which would make this spectrum's edge false."]}, "run_times": {"this_property": ["HSE06 single point (8 atoms, 64 k-points): 13 s on 16 vCPUs (Intel Xeon).", "r²SCAN+rVV10 single point with independent-particle optics (8 atoms, 144 k-points, 101 bands, k·p interpolation between the k-points): 68 s on 4 vCPUs (Intel Xeon).", "r²SCAN+rVV10 single point with independent-particle optics (8 atoms, 144 k-points, 1 k-point for the optics, 21 empty bands): 38 s on 4 vCPUs (Intel Xeon).", "Together these used 11 vCPU-minutes."]}}